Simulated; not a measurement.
{"formula": "PaOAt2", "space_group": "R3m", "property": "refractive index and optical absorption", "method": {"name": "r²SCAN+rVV10 by independent particles, moved to HSE06's gap, without excitons, local fields, phonons or spin–orbit coupling", "program": "dft"}, "notes": ["Coordinates of k are in the reciprocal axes of the conventional cell.", "The remaining notes are on the crystal's structure and ground state.", "Nearly all the compounds of At from which the hull is built are copies of like elements' compounds, so a missing competing phase is likelier than usual.", "Few compounds of Pa have been made, so a missing competing phase is likelier than usual.", "Spin–orbit coupling, left out unless a result names it, is strong in At. In our r²SCAN tests it raised four astatides' formation energies by 0.2 eV per At atom, lowered KAtF₄'s by as much, and narrowed the astatides' gaps by up to 0.9 eV.", "A partly filled 5f shell has several states in r²SCAN, and a calculation can end in one that is up to 0.1 eV per atom above the lowest, with another gap and another ranking of the magnetic orders.", "r²SCAN puts the filled 5f levels of protactinium too high and the empty ones too low, so the real gap may be much wider than r²SCAN's.", "With spin–orbit coupling a gap in r²SCAN+rVV10 is usually too narrow, so it needn't be nearer the real one than the gap without.", "r²SCAN+rVV10 can choose the wrong magnetic order, or give one to a crystal that really has none."], "caution": "Some of these results are doubtful; see the notes after them.", "structure": {"cell": {"a": 3.93, "c": 25.525}, "sites": [["Pa", "3a", 0, 0, 0], ["O", "3a", 0, 0, 0.3333], ["At", "3a", 0, 0, 0.5696], ["At", "3a", 0, 0, 0.7636]], "relaxed_in": "r²SCAN+rVV10", "starting_structure": "a guess, made by putting other elements into another crystal's structure, with its cell estimated from like compounds, by learned potentials and a fit to DFT's volumes"}, "values": {"refractive_index_at_589_nm": null, "onset_of_direct_absorption_at_1_per_μm_eV": null}, "ground_state": {"method": "r²SCAN+rVV10", "program": "dft", "energy_above_hull_meV_per_atom": 0, "magnetic_order": "ferromagnetic", "kind_of_order_is_decided_in_this_method": false}, "notes_on_the_results": {"notes": ["The unshifted direct gap is under 0.15 eV. The dipoles grow as one over that gap, and a shift doesn't shrink them, so the absorption near the edge can be far too high. So none of the figures in these notes is given as a value.", "Optical spectrum by independent particles, in the DFT code with r²SCAN+rVV10, without excitons, local fields, phonons or spin–orbit coupling. Every transition is moved up by 1.25 eV, which makes the least direct gap 1.36 eV, as in HSE06. That is also its band gap, to within 0.02 eV.", "The transition across r²SCAN+rVV10's least direct gap, at a point near k = (0.33, 0.33, 0), is weak: its Kane energy 2|p|²/m is 0.44 eV, as a mean over polarisations (0.66 across c and 0.00 along c). No transition at that point up to 3.0 eV higher has a mean Kane energy of 1 eV. But absorption is strong just above that gap, from transitions at other k-points, so this one doesn't describe the edge, which is given no Kane energy.", "Averaged over polarisations, absorption reaches 1 per μm (10⁴ cm⁻¹) at 1.36 eV, which is 0.02 eV above the band gap of 1.34 eV, and 10 per μm at 1.36 eV. At 589 nm (2.10 eV) it is 28 per μm.", "Some polarisation reaches 1 per μm at 1.36 eV, and at 1.76 eV all of them do, a spread of 0.40 eV. By axis, it is first reached at 1.36 eV across c and 1.76 eV along c.", "Up to 8 eV, the mean ε₂, smoothed by 0.1 eV, has peaks of 9.2 at 1.4 eV, 10 at 2.3 eV and 8.7 at 7.2 eV.", "With the ions held, the mean permittivity is 9.75 in the static limit, for a long-wave index of 3.12 and a birefringence of 0.682. At 589 nm the mean refractive index is 3.60 (3.85 across c and 3.22 along c), with a birefringence of 0.631. That photon's energy lies above the direct gap, so the index there is the real part of a complex one, and can change fast with the wavelength. The mean index doesn't rise from 656 nm to 486, where it is 3.04 and 1.56, so it has no Abbe number.", "Sunlight (AM1.5G) offers 35.1 mA/cm² above the band gap of 1.34 eV, of which a film 500 nm thick on a mirror, with no reflection at its front, absorbs 34.5. With only the radiative loss of a perfect absorber with that gap, the film's efficiency would be 33.1%.", "The shift exceeds the gap that it corrects, so the strength of the absorption near the edge is uncertain. In a magnet one shift for all transitions is crude, and those within an ion's own shell, which colour many such crystals, are missing. Local fields would lower the index and the absorption most for light polarised perpendicular to its layers. With Pa and At, spin–orbit coupling could lower the edge by anything from almost nothing to about 1.2 eV, and no value from this spectrum is corrected for that. If p, d or f levels of Pa and At form a band edge, spin–orbit coupling mixes them, which can brighten a weak or forbidden transition, though not one that parity forbids, and can shrink the spread between polarisations. r²SCAN+rVV10 misplaces the f levels of Pa, so the transitions from or to them are unreliable.", "The remaining notes are on the crystal's structure and ground state.", "The ground state's moments on protactinium are the spins alone, without the orbital moments that spin–orbit coupling brings. The real moments on protactinium, and their order, may be quite different, or they may vanish.", "The magnetic order is undecided, since the lowest states are too close to rank with confidence."], "on_the_method": {"known_error": "Our tests don't cover a spectrum that fails its checks."}}, "run_times": {"this_property": ["HSE06 single point with band energies, 2 runs (4 atoms, 64 k-points, bands at 5 k-points, spin-polarised): 68 s to 2.3 min each on 16 vCPUs (Intel Xeon).", "PBEsol+U single point, 3 runs (4 atoms, 25 k-points, spin-polarised): 6 to 20 s each on 4 vCPUs (Intel Xeon), summing to 34 s.", "PBEsol+U search for the lowest filling of the orbitals (4 atoms, 25 k-points, spin-polarised, light settings): 27 s on 4 vCPUs (Intel Xeon).", "r²SCAN+rVV10 single point with independent-particle optics, 2 runs (4 atoms, 392 k-points, spin-polarised): 66 s (1 k-point for the optics, 18 empty bands) and 6.0 min (33 empty bands, k·p interpolation between the k-points) on 4 vCPUs (Intel Xeon).", "Together these used 87 vCPU-minutes."]}}